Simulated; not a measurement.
{"formula": "Mn2O(BO3)", "space_group": "P2_1/c", "property": "relaxed structure and formation energy", "method": {"name": "r²SCAN+U (U = 1.7 eV on Mn)", "program": "dft", "known_error": "On oxides and halides with a U in our tests, it missed measured formation enthalpies by 0.03 eV per atom and volumes by 1% on average. Its competing phases and elements may have used any of our builds. Put on one zero, their energies agreed within 0.13 meV per atom in nine of ten, but about one magnetic run in fifty ended in another state."}, "notes": ["A learned potential took the relaxation's first steps, and DFT finished it. No distortion of lower symmetry was looked for, except any that an order of spins or orbitals brings, so the crystal may be unstable against one.", "The hull is built from a list of measured and predicted phases of these elements, in the same method. Most of those were relaxed by a learned potential and then loosely by DFT, which in a few left the potential's cell as it was.", "The energies of the metals with a U, and of O₂, F₂ and Cl₂, each have a shift that is fitted to measured formation enthalpies.", "A label such as Mn1 counts that element's sites, in the structure's order.", "The formation energy is relative to Mn's fitted energy, α-rhombohedral B and O₂'s fitted energy.", "In our tests on oxides, the gap in r²SCAN with a U missed measured ones by 0.5 eV on average, and was about as often too wide as too narrow.", "r²SCAN+U can choose the wrong magnetic order, or give one to a crystal that really has none."], "caution": "Some of these results are doubtful; see the notes after them.", "values": {"formation_energy_eV_per_atom": -2.305, "energy_above_hull_meV_per_atom": 0, "band_gap_eV": 1.33, "gap_is_direct": true, "least_direct_gap_eV": 1.33, "density_g_per_cm3": 4.25, "volume_Å3_per_atom": 10.31, "magnetic_order": "antiferromagnetic", "kind_of_order_is_decided_in_this_method": true, "net_moment_μB_per_formula_unit": 0.0, "dimensions_of_bonding": 3, "is_polar": false, "nearest_neighbours_Å": {"B–O": 1.35, "Mn–O": 1.89}, "neighbours": {"Mn1": "6 O at 2.08 to 2.42 Å [MnO₆ octahedron, uneven bonds, angles 71 to 109°; 1 more O at 2.89 Å]", "Mn2": "6 O (4 at 1.89 to 2.00 and 2 at 2.26 to 2.40 Å) [MnO₆ octahedron, uneven bonds, angles 80 to 102°]", "B": "3 O (1 at 1.35 and 2 at 1.39 Å)", "O1": "4 Mn at 1.89 to 2.26 Å", "O2 and O4": "1 B at 1.39 Å and 3 Mn at 1.99 to 2.42 Å", "O3": "1 B at 1.35 Å and 2 Mn at 2.08 and 2.10 Å"}, "shortest_distances_of_other_pairs_Å": {"Mn–Mn": 2.87}, "lowest_mixture_of_other_formulas": [{"formula": "Mn3O4", "space_group": "I4_1/amd", "share_of_atoms": 0.5, "formation_energy_eV_per_atom": -2.061}, {"formula": "Mn4B6O13", "space_group": "I-43m", "share_of_atoms": 0.329, "formation_energy_eV_per_atom": -2.493, "structure_is_by_analogy": true}, {"formula": "MnB4O7", "space_group": "Pbca", "share_of_atoms": 0.171, "formation_energy_eV_per_atom": -2.604, "structure_is_from": "the Materials Project"}], "energy_above_that_mixture_meV_per_atom": -9}, "structure": {"cell": {"a": 3.262, "b": 9.521, "c": 9.802, "beta": 108.5}, "sites": [["Mn", "4e", 0.1038, 0.0975, 0.3256], ["Mn", "4e", 0.28, 0.616, 0.5601], ["B", "4e", 0.44, 0.1713, 0.6354], ["O", "4e", 0.1053, 0.5115, 0.3869], ["O", "4e", 0.3673, 0.2458, 0.5082], ["O", "4e", 0.3549, 0.0322, 0.6287], ["O", "4e", 0.408, 0.7389, 0.7324]], "relaxed_in": "r²SCAN+U (U = 1.7 eV on Mn)", "before_relaxation": {"source": "a calculated one from the Materials Project", "space_group": "P2_1/c", "cell": {"a": 3.246, "b": 9.44, "c": 9.849, "beta": 108.78}, "sites": [["Mn", "4e", 0.0897, 0.0999, 0.3156], ["Mn", "4e", 0.2949, 0.6177, 0.5655], ["B", "4e", 0.4264, 0.1675, 0.6291], ["O", "4e", 0.1019, 0.5158, 0.3865], ["O", "4e", 0.3412, 0.2387, 0.4995], ["O", "4e", 0.3619, 0.0257, 0.6304], ["O", "4e", 0.4258, 0.7407, 0.7414]]}}, "measured": ["The measured magnetic order is antiferromagnetic, down to 1.8 K, by magnetisation and heat capacity, on a single crystal (Kazak et al., arXiv:1504.05870, 2015).", "The measured Néel temperature is 26 K, by magnetisation and heat capacity, on a single crystal (Kazak et al., arXiv:1504.05870, 2015).", "A real order can be non-collinear, or repeat over a longer distance than any of the few arrangements that are calculated."], "notes_on_the_results": {"notes": ["Through its 6 O, Mn1 shares edges with 4 Mn, and corners with 3 Mn (Mn–O–Mn 115 to 126°) and 5 B. Through its 6 O, Mn2 shares edges with 6 Mn, and corners with 3 Mn (Mn–O–Mn 115 to 126°) and 3 B. Through its 3 O, B shares corners with 8 Mn.", "Another structure of this formula, one built by analogy in space group Pnma, lies 9 meV per atom above the crystal.", "Occupations of the d shells' natural orbitals, out of 1 for each spin, with U = 1.7 eV on Mn: Mn1, majority 1.00 × 3, 0.99, 0.97 and minority 0.09, 0.08, 0.03 × 2, 0.02; Mn2, majority 1.00 × 3, 0.98, 0.50 and minority 0.24, 0.13, 0.08, 0.06, 0.05.", "The electrons with a U may settle in several states, and this is the lowest that a search found in this cell.", "The band gap is direct, at a point near k = (0, 0.5, 0.17). The valence bands are as high at the zone-boundary point k = (0, 0.5, 0), to within 0.01 eV. The conduction bands are as low at the zone-boundary point k = (0, 0.5, 0), to within 0.01 eV. Here k is in the reciprocal axes of the conventional cell."]}, "run_times": {"relaxation_and_ground_state": ["The learned potential PET-OMat, first guess at the structure, which DFT may not use (28 atoms): 15 s on 4 vCPUs (AMD EPYC).", "r²SCAN+U single point, 5 runs (28 atoms, spin-polarised): from 21 s (20 k-points, light settings) to 2.1 min (144 k-points) on 4 vCPUs, summing to 3.7 min.", "r²SCAN+U single point, 57 runs (spin-polarised): from 10 s (28 atoms, 81 k-points, light settings) to 63 s (28 atoms, 128 k-points) on 16 vCPUs, summing to 24 min.", "r²SCAN+U search for the lowest filling of the orbitals, 2 runs (28 atoms, 12 k-points, spin-polarised, light settings): 24 to 31 s each on 4 vCPUs (AMD EPYC).", "r²SCAN+U relaxation, 7 runs (spin-polarised): from 24 s (28 atoms, 81 k-points, 7 steps) to 60 s (28 atoms, 81 k-points, 6 steps) on 16 vCPUs (AMD EPYC), summing to 4.4 min.", "r²SCAN+U single point with band energies, 2 runs (28 atoms, 144 k-points, spin-polarised): 45 s (bands at 7 k-points) and 77 s (bands at 105 k-points) on 16 vCPUs (AMD EPYC).", "Together these used 8.3 vCPU-hours."]}}